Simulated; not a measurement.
{"formula": "La3Mg2Pd3In", "space_group": "Amm2", "property": "plasma frequency and Fermi velocity", "method": {"name": "r²SCAN", "program": "The DFT code and BoltzTraP2 26.3.1", "known_error": "In our tests on 28 metals, its plasma frequencies missed the measured ones by 13% in the median and were mostly too high, most of all in the magnets Fe and FeSn, at 1.7 and 2.6 times the measured."}, "notes": ["BoltzTraP2 interpolated the bands from 1116 irreducible k-points. The sums over the Fermi surface are at 300 K, without spin–orbit coupling. The plasma frequency is Drude's, unscreened. All electrons are taken to have one mean free path λ, which isn't calculated. Correlations that make electrons heavier are left out."], "values": {"plasma_frequency_eV": 3.11, "rms_fermi_velocity_1e5_m_per_s": 3.7, "resistivity_times_mean_free_path_1e-16_ohm_m2": 20.0, "lowest_plasma_frequency_eV": 2.29, "highest_plasma_frequency_eV": 4.06, "resistivity_times_mean_free_path_along_best_axis_1e-16_ohm_m2": 12.2, "resistivity_times_mean_free_path_along_worst_axis_1e-16_ohm_m2": 35.6}, "structure": {"cell": {"a": 4.165, "b": 13.459, "c": 7.755}, "sites": [["La", "2a", 0, 0, 0], ["La", "4d", 0, 0.206, 0.3658], ["Mg", "4e", 0.5, 0.1172, 0.6933], ["Pd", "2a", 0, 0, 0.587], ["Pd", "4e", 0.5, 0.1668, 0.0761], ["In", "2b", 0.5, 0, 0.3418]], "relaxed_in": "r²SCAN", "starting_structure": "a calculated one, made by putting other elements into a structure from the Materials Project or the Crystallography Open Database and relaxing it with the learned potential PET-OMat"}, "ground_state": {"method": "r²SCAN", "program": "dft", "energy_above_hull_meV_per_atom": 1, "magnetic_order": "none"}, "notes_on_the_results": {"notes": ["The plasma frequency is 4.06 eV along a, 2.69 along b and 2.29 along c, with a root mean square of 3.11. On their own k-mesh, these sums have 0.65 states per eV and atom at the Fermi level.", "The resistivity times λ is 12.2 × 10⁻¹⁶ Ω m² along a, 25.3 along b and 35.6 along c, with a harmonic mean of 20.0."]}, "run_times": {"this_property": ["r²SCAN single point with band energies (9 atoms, 210 k-points, bands at 70 k-points): 37 s on 4 vCPUs (AMD EPYC).", "r²SCAN single point with band energies, 6 runs (9 atoms, 210 k-points): from 21 s (bands at 175 k-points) to 55 s (bands at 1,116 k-points) on 16 vCPUs (AMD EPYC), summing to 3.6 min.", "BoltzTraP2, band interpolation and Boltzmann transport, 4 runs (9 atoms, 7 bands): from 3 s (70 irreducible k-points) to 11 s (1,116 irreducible k-points) on 4 vCPUs (AMD EPYC), summing to 24 s.", "Together these used 62 vCPU-minutes."]}}